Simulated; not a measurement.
{"title": "Selective deposition: MoOCl₄ [tetrachlorooxomolybdenum] on a layer of the inhibitor butanal on bare Mo(110)", "layer": {"each_molecule_binds_by": "butanal → C₄H₇O* + ½ H₂", "molecules_in_the_full_cell": 9, "molecules_per_nm2": 5.9, "note": "The layer is taken as given here, whether or not it would form and last at a process's temperature."}, "notation": "A star marks what is bound to the surface, and an inhibitor's group is written as its formula in square brackets.", "series": [{"series": "Selective deposition: MoOCl₄ [tetrachlorooxomolybdenum] on a layer of butanal on each surface", "what_changes": "the surface"}, {"series": "Selective deposition: each precursor on a layer of butanal on bare Mo(110)", "what_changes": "the precursor"}, {"series": "Selective deposition: MoOCl₄ [tetrachlorooxomolybdenum] on a layer of each inhibitor on bare Mo(110)", "what_changes": "the inhibitor"}], "method": {"slab": "The slab was cut from the bulk crystal, with 4 atomic layers. The lowest 2 are held at the bulk's places. Its pattern was then repeated in a wider cell. Learned potentials proposed the layer's packing. For this record DFT relaxed all but the 44 held atoms of the slab's 196 (Mo₈₈C₃₆H₆₃O₉), in a periodic cell of 12.96 by 13.34 Å at 117° (1.54 nm²) that is 30 Å high. Those atoms and that height are the full layer's.", "dft": "Plane-wave PAW DFT, with a cutoff of 540 eV (around which the plane waves fade out), a 2×2 mesh of k-points shifted from Γ by 0.5 and 0.5 of a step, Gaussian smearing of 0.2 eV and a dipole correction. Each gas is one molecule in a box, at the same cutoff. Structures were converged on r²SCAN+rVV10's own forces, to 0.05 eV/Å, or at worst 0.1, unless a doubt says otherwise, by our optimiser, in which a learned potential only chooses the next point. Each energy is then a single point with a search for lower electronic states, magnetic ones included. The values in optB88-vdW and rev-vdW-DF2 are such single points on r²SCAN+rVV10's structures, and not those methods' own minima or saddles.", "search": "The structures were proposed by the potential PET-MAD (PET-MAD-S 1.6, learned from r²SCAN without spin), with D3(BJ) added. For binding, the whole precursor was dropped on the layer from up to 28 starts, and the lowest were briefly annealed with the layer. A reaction's own start counts as bound too, unless the potential's way in to it has a hump that would hinder it. A lower start behind such a hump is noted, or listed as a reaction if it binds by over 1.8 eV. Each search's energies count from the lowest, in DFT, of a few forms of the layer alone, among them any lower one that it had itself made. These reactions were searched, unless a note says otherwise: the sort that is fastest on the clean face and up to two others, at the roomiest places that the layer leaves, and the likeliest of a few sorts of attack on the inhibitor. For each, the precursor was lowered into the layer from up to 28 starts, held with its bonds half made, and annealed. The lowest structures were climbed to saddles, or scanned along those bonds. Where the top was low, the precursor was also drawn back out by stages, to look for a higher point on its way in. DFT then converged the best path's top and its products, but didn't follow the path between them. A saddle has a negative curvature in DFT along the reacting bonds, and may have soft unstable motions besides. Where none was reached, the top is a structure that springs held, without the springs' energy, which can lie above or below the true saddle. Where the way in has a top too, the values are for the one whose free energy at 500 K is estimated to be higher, and each rate takes whichever is higher by its own method and temperature. A second learned potential also annealed some of the best structures, and its structure is used where DFT found that clearly lower. A lower pose or path, or another reaction altogether, may exist.", "warnings": "The optimiser's points go through the program's interface for dynamics, which can warn of a trajectory's energy whenever the search jumps to an unrelated structure. A real change of electronic state at a given structure shows against its single point, and is then listed as a doubt.", "states": "All of these are r²SCAN+rVV10's, unless a key names another method. An atom's number is its place in the cell, and a bonded neighbour is any atom within about 1.3 times the sum of the covalent radii, which at a saddle can be a mere contact. Energies count from the surface before the step, with any arriving gas far away. Atoms' moments are Hirshfeld's. The dipole is the whole cell's, and is positive where its positive end is on top. The room above a site is the mean distance to the inhibitors' nearest heavy atom from points 1.5, 3 and 4.5 Å above it, each counted up to 6 Å. Positions are those of the precursor and the atoms that hold it, with the vacuum along +z.", "rates": "Rates are by transition-state theory, from each named method's energies on r²SCAN+rVV10's structures, with a value for each temperature. The spread is the range of the methods' logarithms. rev-vdW-DF2 and optB88-vdW are close kin, so their agreement shows little. Gases are ideal, with their translation, rigid rotation, symmetry number and spin. Vibrations from the clean face are r²SCAN+rVV10's harmonic ones for the same sort of state without the inhibitor, so they leave out any entropy that crowding takes. Estimated vibrations come from a rule of ours, which turns a gas's rigid motions into soft vibrations and is fitted to calculated ones, so their prefactors are only typical ones. On 919 calculated states, most of them outside that fit, it misses the free energy's thermal part by 12% on average (about 13-fold in a rate at 280 °C), and by far more with bulky ligands, so it's shifted to match a like calculated state where there is one. Every site is taken to cover 0.2 nm², to match the calculated one, to ignore its neighbours and to trap each molecule that strikes it while it's empty. Desorption follows from that by detailed balance. “At once” marks a constant over kT/h, about 10¹³ s⁻¹, where this theory fails and no spread is given. A reaction's rate is how fast an unreacted site is converted for good, if that were its only reaction. A product can fall back until its by-product leaves, or until a further step uses it up, which is assumed to take a second. Only the time that a site spends unreacted is counted, so a rate can exceed that step's. The rate includes the wait for a molecule, so it can't exceed the collisions, and methods that all reach that limit may still differ on the barrier. Tunnelling, other conformers and a weakly bound molecule's free gliding are left out, so the spread isn't the whole error. These are single steps on an ideal face, and not rates of growth."}, "known_errors": ["This method's transition states missed our check against measurements: r²SCAN+rVV10 put 18 of 19, mostly of small molecules on silicon and metals, lower against the gas than experiments do, and was off by 0.38 eV on average (76% of their mean size, or 3.7 decades in a rate at 250 °C), and rev-vdW-DF2 by 0.30 eV (59%). A second check judged r²SCAN+rVV10's mean errors by pass marks that we fixed beforehand. Its measurements are mostly of small molecules, and its desorptions mostly of weakly bound ones, near 200 K. The 55 free-energy barriers to desorption from metals were 22% off, mostly too high, which passes, but is no better than guessing one value for all (rev-vdW-DF2 was 30% off, mostly too low, and misses). Without Au and Ag r²SCAN+rVV10's error is 32%, which would miss. The 31 on bare oxides and graphite were 18% off, which passes (rev-vdW-DF2 was 29% off, and misses). The 20 prefactors of desorption were 1.5 decades off, mostly too high, which only just passes, but is no better than guessing one value for all. The 16 free-energy barriers to a first reaction on metals were 26% off, mostly too low, which misses (rev-vdW-DF2 was 26% off, mostly too low, and misses). The 14 free-energy barriers to a layer's decomposition on metals were 51% off, mostly too high, which misses, and is no better than guessing one value for all (rev-vdW-DF2 was 50% off, and misses). The worst was four times too high, in a perfect layer that left its fragments no free site, and 3 more layers gave no value. The 10 chances that a precursor reacts at a collision were 4.2 decades off, too high in 8, which misses, and is no better than guessing one value for all (rev-vdW-DF2 was 4.0 decades off, too high in 8, and misses). About half of those references are our estimates from the dose that saturates a face, whereas the calculation is for its best site. The 12 chances that H₂ or CH₄ reacts at a collision with a metal were 1.6 decades off, too high in 12, which passes (rev-vdW-DF2 was 1.0 decades off, too high in 10, and passes). The 43 full layers' densities were 27% off, which misses. On metals the outcome was right for 42 of 43 molecules that react on heating, and 18 of 27 that leave whole, which misses. Another 5 of its slowest cases hadn't ended. No rate was checked for a precursor of Mo, Ru or Hf, on a native oxide, or for any precursor on a layer.", "The layer is one packing in a small periodic cell, on an ideal slab, and a missing molecule repeats in every cell. A real layer has a range of gaps, and boundaries and dirt, and can spread aside to make room. A co-reactant can also change it, as by hydrolysing a silane's remaining ligands. So these numbers don't say whether a real film grows. No barrier in a layer has been checked against a measurement.", "Forty cases on layers were searched again, from another seed and with twice the effort. In r²SCAN+rVV10, 76 bound states moved by 0.06 eV on average (5% of the binding), and three were lower by 0.2 to 0.9 eV. 126 reactions' tops moved by 0.15 eV (13% of their mean distance from the gas's level): 12 were lower by 0.2 to 1.3 eV, and 14 higher by 0.2 to 1.0. So the fastest rate at 250 °C moved over a hundredfold on 17 of 75 faces. Both searches share their potentials and their rules for sites, and can miss the same path.", "Outside the rates, energies are electronic ones, extrapolated to no smearing, with no zero-point, thermal or entropy terms and no spin–orbit coupling. They hold for this slab and coverage, and the slab's size wasn't varied for this case.", "These are calculated steps on ideal slabs, and no forecast of whether or where a film grows, even where the methods agree. A rule that we built on such steps called 22 of 50 published cases of selective deposition rightly (44%), where always saying “no selectivity” gets 25."], "on_the_full_layer": {"the_layer_alone": {"room_above_the_roomiest_site_Å": 1.9, "work_function_eV": 3.06, "dipole_e_Å": 1.51}, "binding": {"doubts": ["Some of these results are doubtful; see the notes after them."], "value": {"quantity": "adsorption energy of the whole precursor, which is negative where it binds", "eV": {"r²SCAN+rVV10": -2.09, "optB88-vdW": -1.91, "rev-vdW-DF2": -1.66}, "agreement": "The slab's 3 methods with dispersion agree on the sign, and span 0.43 eV, or 21% of r²SCAN+rVV10's value."}, "held_by": "the charge that it has traded with the surface, with no bond or hydrogen bond, going by distances", "shortest_distances_Å": {"its Cl to an inhibitor's H": 2.67}, "height_of_its_Mo_above_the_undisturbed_layer's_highest_heavy_atom_Å": 1.4, "bader_charge_of_the_bound_molecule_e": -0.86, "notes_on_the_results": {"doubts": ["The bound precursor is partly or wholly an ion, with no bond to the face or the layer. Such ions repel, so this binding holds only for about one to a cell, and doesn't show that they would fill the sites. No hybrid checked that transfer of charge, which semilocal functionals tend to overstate."]}}, "reactions": [{"sort": "scission of its Mo–Cl bond", "equation": "MoOCl₄ → MoOCl₃* + Cl*", "outcome": "DFT converged a saddle.", "doubts": ["Some of these results are doubtful; see the notes after them."], "values": [{"quantity": "energy of the saddle, from the layer and the gas apart", "eV": {"r²SCAN+rVV10": -0.15, "optB88-vdW": 0.1, "rev-vdW-DF2": 0.42}, "agreement": "The slab's 3 methods with dispersion disagree on the sign, and span 0.57 eV, or 380% of r²SCAN+rVV10's value."}, {"quantity": "barrier, from the bound precursor to the saddle", "eV": {"r²SCAN+rVV10": 1.94, "optB88-vdW": 2.01, "rev-vdW-DF2": 2.09}, "agreement": "The slab's 3 methods with dispersion span 0.15 eV, or 8% of r²SCAN+rVV10's value."}, {"quantity": "reaction energy with all the products on the surface, from the layer and the gas apart", "eV": {"r²SCAN+rVV10": -1.19, "optB88-vdW": -0.92, "rev-vdW-DF2": -0.71}, "agreement": "The slab's 3 methods with dispersion agree on the sign, and span 0.48 eV, or 40% of r²SCAN+rVV10's value."}], "states": [{"state": "the reaction's top", "energy_eV": -0.15, "lengths_Å": {"Mo197–Cl201": 2.65, "Cl201–Mo75": 3.53}, "height_of_its_Mo_above_the_undisturbed_layer's_highest_heavy_atom_Å": -1.2, "bonded_neighbours_Å": {"Mo75": "O189 2.09, 10 Mo at 2.52 to 3.14", "Mo197": "O198 1.66, Cl199 2.32, Cl200 2.33, Cl202 2.33, Cl201 2.65", "Cl201": "Mo80 2.57, Mo197 2.65"}, "bader_charges_e": {"Mo75": 0.36, "Mo197": 2.15, "Cl201": -0.66}, "moments_muB": {"cell": 0.99, "Mo75": 0.0, "Mo197": 0.82, "Cl201": 0.02}, "work_function_eV": 4.27, "dipole_e_Å": 0.48}, {"state": "the products on the surface", "energy_eV": -1.19, "lengths_Å": {"Mo197–Cl201": 3.94, "Cl201–Mo75": 2.56}, "height_of_its_Mo_above_the_undisturbed_layer's_highest_heavy_atom_Å": -0.6, "bonded_neighbours_Å": {"Mo75": "O189 2.15, Cl201 2.56, 10 Mo at 2.58 to 3.20", "Mo197": "O198 1.67, C139 2.24, Cl200 2.33, Cl202 2.36, Cl199 2.36", "Cl201": "Mo80 2.43, Mo76 2.49, Mo75 2.56"}, "bader_charges_e": {"Mo75": 0.41, "Mo197": 2.13, "Cl201": -0.59}, "moments_muB": {"cell": 1.0, "Mo75": 0.0, "Mo197": 0.83, "Cl201": 0.0}, "work_function_eV": 4.5, "dipole_e_Å": 0.28}], "notes_on_the_results": {"doubts": ["Its saddle wasn't followed down to the reactants and the products.", "The search moved inhibitors by up to 1.6 Å across the face, and the energies include that. No barrier to those moves was calculated, so the layer may block more than this shows."]}}, {"sort": "scission of its Mo–O bond", "equation": "MoOCl₄ → MoCl₄* + O*", "outcome": "DFT converged a saddle. On the way in between the inhibitors, the potential found no hump that lay above both its own top of the reaction and a level 1.1 eV under the gas.", "doubts": ["Some of these results are doubtful; see the notes after them."], "values": [{"quantity": "energy of the saddle, from the layer and the gas apart", "eV": {"r²SCAN+rVV10": -0.19, "optB88-vdW": 0.25, "rev-vdW-DF2": 0.63}, "agreement": "The slab's 3 methods with dispersion disagree on the sign, and span 0.82 eV, or 432% of r²SCAN+rVV10's value."}, {"quantity": "barrier, from the bound precursor to the saddle", "eV": {"r²SCAN+rVV10": 1.9, "optB88-vdW": 2.16, "rev-vdW-DF2": 2.29}, "agreement": "The slab's 3 methods with dispersion span 0.39 eV, or 21% of r²SCAN+rVV10's value."}, {"quantity": "that top less the same reaction's on the clean face, each from its own reactants apart, in its own cell and at its own best site, which needn't be the same one", "eV": {"r²SCAN+rVV10": 6.09, "optB88-vdW": 5.85, "rev-vdW-DF2": 6.29}, "agreement": "The slab's 3 methods with dispersion agree on the sign, and span 0.44 eV, or 7% of r²SCAN+rVV10's value."}, {"quantity": "reaction energy with all the products on the surface, from the layer and the gas apart", "eV": {"r²SCAN+rVV10": -1.98, "optB88-vdW": -1.59, "rev-vdW-DF2": -1.29}, "agreement": "The slab's 3 methods with dispersion agree on the sign, and span 0.69 eV, or 35% of r²SCAN+rVV10's value."}], "states": [{"state": "the reaction's top", "energy_eV": -0.19, "lengths_Å": {"Mo197–O198": 2.59, "O198–Mo81": 1.79}, "height_of_its_Mo_above_the_undisturbed_layer's_highest_heavy_atom_Å": -1.5, "bonded_neighbours_Å": {"Mo81": "O198 1.79, 9 Mo at 2.67 to 3.45", "Mo197": "Cl199 2.24, Cl201 2.30, Cl202 2.30, Cl200 2.32", "O198": "Mo81 1.79"}, "bader_charges_e": {"Mo81": 0.7, "Mo197": 1.75, "O198": -1.01}, "moments_muB": {"cell": 2.53, "Mo81": 0.02, "Mo197": 2.02, "O198": 0.0}, "work_function_eV": 4.67, "dipole_e_Å": 0.14}, {"state": "the products on the surface", "energy_eV": -1.98, "lengths_Å": {"Mo197–O198": 5.95, "O198–Mo81": 1.99}, "height_of_its_Mo_above_the_undisturbed_layer's_highest_heavy_atom_Å": 0.8, "bonded_neighbours_Å": {"Mo81": "O198 1.99, 10 Mo at 2.61 to 3.17", "Mo197": "Cl199 2.27, Cl200 2.29, Cl201 2.29, Cl202 2.29", "O198": "Mo81 1.99, Mo80 2.03, Mo76 2.11"}, "bader_charges_e": {"Mo81": 0.37, "Mo197": 1.72, "O198": -1.11}, "moments_muB": {"cell": 2.54, "Mo81": 0.0, "Mo197": 2.02, "O198": 0.0}, "work_function_eV": 4.49, "dipole_e_Å": 0.29}], "positions_Å": {"the reaction's top": "Mo81 2.73 0.54 13.16; Mo197 3.67 0.44 17.43; O198 3.01 0.54 14.93; Cl199 2.51 2.29 17.92; Cl200 5.73 1.41 16.97; Cl201 2.19 -1.32 17.52; Cl202 4.25 0.15 19.64"}, "notes_on_the_results": {"doubts": ["Its saddle wasn't followed down to the reactants and the products.", "Its product has a MoCl₄ with no bond to the face or the layer. Whether that would stay wasn't calculated.", "The single point of the reaction's top lies 1.01 eV below the run that made its structure, so the two are probably in different electronic states."]}}, {"sort": "an attack at the O that anchors the inhibitor, with a ligand going to the face's Mo", "equation": "[C₄H₇O]* + MoOCl₄ → Cl* + [C₄H₇O]MoOCl₃*"}], "note_on_the_rates": "They have each molecule wait as the bound ion, whose coverage isn't known. For the gas meeting an empty site, which is an upper limit, the fastest has a log10 rate of -0.1 per site per second at 250 °C in r²SCAN+rVV10.", "rates": {"celsius": [250, 400, 550], "gas_pressure_Pa": 10, "log10_collisions_with_a_site_per_second": [4.2, 4.1, 4.1], "the_whole_molecule": {"vibrations": "estimated", "entropy_of_adsorption_J_per_mol_K_at_400_C_and_1_bar": -166, "desorption": {"log10_prefactor_per_second_at_400_C": 16.6, "arrhenius_activation_energy_eV_at_400_C": {"r²SCAN+rVV10": 1.95, "rev-vdW-DF2": 1.52, "optB88-vdW": 1.76}, "log10_rate_constant_per_second": {"r²SCAN+rVV10": [-2.2, 2.0, 4.6], "rev-vdW-DF2": [1.9, 5.2, 7.3], "optB88-vdW": [-0.5, 3.4, 5.8], "spread": [4.1, 3.2, 2.7]}}, "log10_share_of_sites_taken_if_it_did_not_react": {"r²SCAN+rVV10": [0.0, 0.0, -0.7], "rev-vdW-DF2": [0.0, -1.2, -3.2], "optB88-vdW": [0.0, -0.1, -1.7], "spread": [0.0, 1.2, 2.5]}}, "reactions": [{"equation": "MoOCl₄ → MoOCl₃* + Cl*", "note": "By r²SCAN+rVV10 at 250 °C its product mostly falls back, so its rate rests on the assumed further step, and would be higher if that is quicker.", "vibrations": "from the clean face and estimated", "over_its_transition_state_from_the_bound_molecule": {"log10_prefactor_per_second_at_400_C": 12.2, "log10_rate_constant_per_second": {"r²SCAN+rVV10": [-6.9, -2.6, 0.1], "rev-vdW-DF2": [-8.3, -3.7, -0.8], "optB88-vdW": [-7.6, -3.2, -0.3], "spread": [1.4, 1.1, 0.9]}}, "log10_rate_per_site_per_second_if_it_were_the_only_reaction": {"r²SCAN+rVV10": [-9.5, -7.6, -7.1], "rev-vdW-DF2": [-10.0, -9.2, -10.0], "optB88-vdW": [-10.4, -8.4, -8.7], "spread": [0.9, 1.6, 2.9]}}, {"equation": "MoOCl₄ → MoCl₄* + O*", "note": "By r²SCAN+rVV10 at 550 °C its product mostly falls back, so its rate rests on the assumed further step, and would be higher if that is quicker.", "vibrations": "estimated", "over_its_transition_state_from_the_bound_molecule": {"log10_prefactor_per_second_at_400_C": 12.2, "arrhenius_activation_energy_eV_at_400_C": {"r²SCAN+rVV10": 1.95, "rev-vdW-DF2": 2.34, "optB88-vdW": 2.2}, "log10_rate_constant_per_second": {"r²SCAN+rVV10": [-6.5, -2.3, 0.3], "rev-vdW-DF2": [-10.3, -5.3, -2.1], "optB88-vdW": [-9.0, -4.3, -1.3], "spread": [3.8, 3.0, 2.4]}}, "log10_reverse_rate_constant_per_second": {"r²SCAN+rVV10": [-4.6, -0.6, 1.9], "rev-vdW-DF2": [-5.9, -1.6, 1.1], "optB88-vdW": [-5.1, -1.0, 1.6], "spread": [1.3, 1.0, 0.8]}, "log10_rate_of_first_reaching_its_product_per_site_per_second": {"r²SCAN+rVV10": [-6.5, -2.3, -0.4], "rev-vdW-DF2": [-10.3, -6.4, -5.3], "optB88-vdW": [-9.0, -4.3, -3.0], "spread": [3.8, 4.1, 4.9]}, "log10_rate_per_site_per_second_if_it_were_the_only_reaction": {"r²SCAN+rVV10": [-6.5, -2.4, -2.3], "rev-vdW-DF2": [-10.3, -6.4, -6.4], "optB88-vdW": [-9.0, -4.4, -4.6], "spread": [3.8, 4.0, 4.1]}}, {"equation": "[C₄H₇O]* + MoOCl₄ → Cl* + [C₄H₇O]MoOCl₃*, where the inhibitor's group is in square brackets", "note": "Its energy rises all the way to its products, with no transition state. By r²SCAN+rVV10 at 250 °C its product mostly falls back, so its rate rests on the assumed further step, and would be higher if that is quicker.", "vibrations": "estimated", "log10_rate_per_site_per_second_if_it_were_the_only_reaction": {"r²SCAN+rVV10": [-20.4, -16.1, -14.0], "rev-vdW-DF2": [-21.6, -18.1, -17.3], "optB88-vdW": [-21.8, -17.2, -15.9], "spread": [1.4, 2.0, 3.3]}}]}}, "on_the_layer_with_one_molecule_missing": {"the_layer_alone": {"room_above_the_roomiest_site_Å": 2.0, "work_function_eV": 3.11, "dipole_e_Å": 1.47}, "binding": {"doubts": ["Some of these results are doubtful; see the notes after them."], "value": {"quantity": "adsorption energy of the whole precursor, which is negative where it binds", "eV": {"r²SCAN+rVV10": -1.94, "optB88-vdW": -1.81, "rev-vdW-DF2": -1.57}, "agreement": "The slab's 3 methods with dispersion agree on the sign, and span 0.37 eV, or 19% of r²SCAN+rVV10's value."}, "held_by": "the charge that it has traded with the surface, with no bond or hydrogen bond, going by distances", "shortest_distances_Å": {"its Mo to an inhibitor's H": 2.99}, "height_of_its_Mo_above_the_undisturbed_layer's_highest_heavy_atom_Å": 1.0, "bader_charge_of_the_bound_molecule_e": -0.85, "notes_on_the_results": {"doubts": ["The bound precursor is partly or wholly an ion, with no bond to the face or the layer. Such ions repel, so this binding holds only for about one to a cell, and doesn't show that they would fill the sites. No hybrid checked that transfer of charge, which semilocal functionals tend to overstate."]}}, "reactions": [{"sort": "scission of its Mo–Cl bond", "equation": "MoOCl₄ → MoOCl₃* + Cl*"}, {"sort": "the precursor's entry between the inhibitors, where it reacted as DFT relaxed it", "equation": "MoOCl₄ → its products* (Mo–O parted), between the inhibitors"}], "not_searched": ["No further reaction was searched, since in the learned potential the precursor reacts freely with the face itself."], "rates": {"celsius": [250, 400, 550], "gas_pressure_Pa": 10, "log10_collisions_with_a_site_per_second": [4.2, 4.1, 4.1], "the_whole_molecule": {"vibrations": "estimated", "entropy_of_adsorption_J_per_mol_K_at_400_C_and_1_bar": -166, "desorption": {"log10_prefactor_per_second_at_400_C": 16.6, "arrhenius_activation_energy_eV_at_400_C": {"r²SCAN+rVV10": 1.79, "rev-vdW-DF2": 1.42, "optB88-vdW": 1.67}, "log10_rate_constant_per_second": {"r²SCAN+rVV10": [-0.7, 3.2, 5.6], "rev-vdW-DF2": [2.8, 5.9, 7.8], "optB88-vdW": [0.5, 4.1, 6.4], "spread": [3.5, 2.7, 2.2]}}, "log10_share_of_sites_taken_if_it_did_not_react": {"r²SCAN+rVV10": [0.0, 0.0, -1.5], "rev-vdW-DF2": [0.0, -1.8, -3.8], "optB88-vdW": [0.0, -0.3, -2.3], "spread": [0.0, 1.8, 2.3]}}, "reactions": [{"equation": "MoOCl₄ → MoOCl₃* + Cl*"}, {"equation": "MoOCl₄ → its products* (Mo–O parted), between the inhibitors"}]}}, "run_times": ["annealing of the layer with the learned potential PET-MAD and D3(BJ), 2 runs (184 to 196 atoms): 1,393 to 1,521 s each on 16 vCPUs (AMD EPYC).", "search for the precursor's poses on the layer with the learned potential PET-MAD and D3(BJ), 2 runs (190 to 202 atoms): 887 to 1,002 s each on 16 vCPUs (AMD EPYC, Intel Xeon).", "search for the precursor's reaction in the layer with the learned potential PET-MAD and D3(BJ), 4 runs (190 to 202 atoms): 2,603 to 5,864 s each on 16 vCPUs (AMD EPYC, Intel Xeon).", "r²SCAN+rVV10 relaxation of a molecule in the DFT code, with the learned potential PET-MAD choosing the steps (6 atoms): 19 s on 8 vCPUs (AMD EPYC).", "r²SCAN+rVV10 single point of a molecule in the DFT code, with a search for lower electronic states (6 atoms): 23 s on 8 vCPUs (AMD EPYC).", "r²SCAN+rVV10 relaxation, with the learned potential PET-MAD choosing the steps, 21 runs (184 to 202 atoms): 93 to 2,600 s each on 16 vCPUs (AMD EPYC, Intel Xeon).", "anneals by molecular dynamics, and relaxations with a learned potential, and not DFT, 9 runs (190 to 202 atoms): 156 to 230 s each on one shared H100.", "r²SCAN+rVV10 single point, with a search for lower electronic states, 14 runs (184 to 202 atoms): 1,245 to 6,960 s each on 16 vCPUs (AMD EPYC, Intel Xeon).", "r²SCAN+rVV10 relaxation, with the learned potential PET-MAD choosing the steps, 7 runs (190 to 202 atoms): 508 to 1,680 s each on 32 vCPUs (AMD EPYC, Intel Xeon).", "r²SCAN+rVV10 single point, with a search for lower electronic states, 12 runs (190 to 202 atoms): 506 to 1,642 s each on 32 vCPUs (AMD EPYC, Intel Xeon).", "r²SCAN+rVV10 search for a saddle in the DFT code, with the learned potential PET-MAD choosing the steps, 8 runs (190 to 202 atoms): 793 to 2,322 s each on 16 vCPUs (AMD EPYC, Intel Xeon).", "r²SCAN+rVV10 search for a saddle in the DFT code, with the learned potential PET-MAD choosing the steps, 4 runs (190 to 202 atoms): 1,647 to 12,267 s each on 32 vCPUs (AMD EPYC, Intel Xeon).", "rev-vdW-DF2 single point, with a search for lower electronic states, 2 runs (184 to 196 atoms): 1,260 to 1,688 s each on 16 vCPUs (Intel Xeon).", "optB88-vdW single point, with a search for lower electronic states, 2 runs (184 to 196 atoms): 718 to 1,275 s each on 16 vCPUs (AMD EPYC).", "rev-vdW-DF2 single point of a molecule in the DFT code, with a search for lower electronic states (6 atoms): 56 s on 8 vCPUs (Intel Xeon).", "optB88-vdW single point of a molecule in the DFT code, with a search for lower electronic states (6 atoms): 19 s on 8 vCPUs (AMD EPYC).", "rev-vdW-DF2 single point, with a search for lower electronic states, 12 runs (190 to 202 atoms): 272 to 2,111 s each on 32 vCPUs (AMD EPYC, Intel Xeon).", "optB88-vdW single point, with a search for lower electronic states, 12 runs (190 to 202 atoms): 337 to 1,187 s each on 32 vCPUs (AMD EPYC, Intel Xeon).", "r²SCAN+rVV10 held relaxation, with the learned potential PET-MAD choosing the steps (190 atoms): 640 s on 16 vCPUs (Intel Xeon).", "r²SCAN+rVV10 held relaxation, with the learned potential PET-MAD choosing the steps (190 atoms): 2,121 s on 32 vCPUs (Intel Xeon)."]}